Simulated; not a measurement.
{"formula": "CaMgB14", "space_group": "Imma", "property": "surface energy and band edges", "of": {"face": "(0 1 0)", "terminations": ["CaMg, with B at 0.90 Å beneath it as cut", "B, with B at 0.30 Å and 3 B at 0.92 Å beneath it as cut"]}, "method": {"name": "r²SCAN on a slab, with HSE06 for the band edges that are marked so", "program": "dft", "known_error": "In our tests on ten faces, ionisation energies were on average 0.4 eV off in HSE06 and 0.8 in r²SCAN, and up to 1.1 and 1.7 too low (MgO), and seven faces' affinities 0.3 and 0.4 eV off on average, and up to 0.9 and 1.2; the surface energy is untested."}, "notes": ["The band edges are the crystal's own, and leave out the face's states in the gap, which either side may hold.", "The cut breaks 32.7 Ca–B (2.48 to 2.90 Å), 24.5 Mg–B (2.17 to 2.50 Å) and 4.1 B–B (1.80 Å) bonds per nm², for the two new faces together.", "The slab's two sides differ, so its energy and stress are their means, and any pair of numbers is in the order of the terminations.", "The slab is bare and stoichiometric. A learned potential (PET-OMat) chose its cut and starting positions, from which r²SCAN relaxed it, with its middle held. A reconstruction may have been missed.", "The remaining notes are on the crystal's structure and ground state.", "The gap in r²SCAN is typically 20 to 30% too narrow, by our tests."], "structure": {"cell": {"a": 5.929, "b": 10.632, "c": 8.256}, "sites": [["Ca", "4e", 0, 0.25, 0.6395], ["Mg", "4c", 0.25, 0.25, 0.25], ["B", "8h", 0, 0.0829, 0.1716], ["B", "8h", 0, 0.1374, 0.3763], ["B", "8h", 0, 0.1654, 0.973], ["B", "16j", 0.158, 0.0599, 0.8392], ["B", "16j", 0.2482, 0.0772, 0.0455]], "relaxed_in": "r²SCAN", "starting_structure": "a calculated one from the Alexandria database", "slab": {"atoms": 96, "thickness_A": 15.9, "surface_cell": {"a": 5.93, "b": 8.26, "gamma": 90.0}}}, "values": {"mean_surface_energy_J_per_m2": 2.04, "ionisation_energy_eV": [3.73, 4.86], "electron_affinity_eV": [2.44, 3.57], "ionisation_energy_hse06_eV": [3.98, 5.08], "electron_affinity_hse06_eV": [2.21, 3.31], "filled_surface_states_above_valence_top_eV": 0.4, "mean_tensile_surface_stress_averaged_over_directions_N_per_m": 0.7, "outer_atoms_move_out_from_slab_middle_A": [{"Ca": -0.12, "Mg": 0.2}, {"B": -0.36}]}, "ground_state": {"method": "r²SCAN", "program": "dft", "energy_above_hull_meV_per_atom": 22, "magnetic_order": "none"}, "notes_on_the_results": {"notes": ["Another cut of this face gives 2.44 J/m²."]}, "run_times": {"this_property": ["The learned potential PET-OMat, first guess at the structure, which DFT may not use (32 atoms): 7 s on 4 vCPUs (AMD EPYC).", "The learned potential PET-OMat, screening and relaxations of candidate slabs, 4 runs: from 2.2 min (at most 200 atoms, 1 face) to 12 min (at most 128 atoms, 12 faces) on 16 vCPUs (AMD EPYC), summing to 20 min.", "r²SCAN single point, 15 runs: from 13 s (64 atoms, 16 k-points, cell with vacuum) to 2.2 min (192 atoms, 12 k-points, cell with vacuum) on 16 vCPUs, summing to 10 min.", "r²SCAN single point, 2 runs: 12 s (32 atoms, 60 k-points) and 24 s (64 atoms, 6 k-points, cell with vacuum) on 4 vCPUs (Intel Xeon).", "r²SCAN relaxation in a fixed cell, 9 runs (cell with vacuum): from 18 s (64 atoms, 6 k-points, 5 steps) to 2.2 min (96 atoms, 49 k-points, 9 steps) on 16 vCPUs, summing to 7.9 min.", "r²SCAN single point with band energies, 3 runs (cell with vacuum): from 49 s (96 atoms, 20 k-points, bands at 22 k-points) to 2.1 min (192 atoms, 12 k-points, bands at 17 k-points) on 16 vCPUs, summing to 4.1 min.", "r²SCAN single point with band energies, 2 runs (32 atoms, bands at 1 k-point): 6 s (32 k-points) and 8 s (75 k-points) on 4 vCPUs (Intel Xeon).", "HSE06 single point with band energies (32 atoms, 75 k-points, bands at 5 k-points): 30 s on 16 vCPUs (Intel Xeon).", "HSE06 single point, 4 runs (cell with vacuum): from 86 s (64 atoms, 16 k-points) to 3.0 min (128 atoms, 6 k-points) on 16 vCPUs, summing to 8.6 min.", "Together these used 14 vCPU-hours.", "These runs were for 4 cuts of its faces together."]}}